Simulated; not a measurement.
{"formula": "Ba2MgMoO6", "space_group": "Fm-3m", "property": "surface energy and band edges", "of": {"face": "(1 0 0)", "terminations": ["MgMoO4, with O at 1.93 Å beneath it as cut", "O, with 2 Ba at 0.10 Å beneath it as cut"]}, "method": {"name": "r²SCAN on a slab, with HSE06 for the band edges that are marked so", "program": "dft", "known_error": "In our tests on ten faces, ionisation energies were on average 0.4 eV off in HSE06 and 0.8 in r²SCAN, and up to 1.1 and 1.7 too low (MgO), and seven faces' affinities 0.3 and 0.4 eV off on average, and up to 0.9 and 1.2; the surface energy is untested."}, "notes": ["The band edges are the crystal's own, and leave out the face's states in the gap, which either side may hold.", "The cut breaks 24.4 Ba–O (2.86 Å), 3.1 Mg–O (2.12 Å) and 3.1 Mo–O (1.93 Å) bonds per nm², for the two new faces together.", "The slab's two sides differ, so its energy and stress are their means, and any pair of numbers is in the order of the terminations.", "The slab is bare and stoichiometric. A learned potential (PET-OMat) chose its cut and starting positions, from which r²SCAN relaxed it, with its middle held. A reconstruction may have been missed.", "The remaining notes are on the crystal's structure and ground state.", "The gap in r²SCAN is typically 20 to 30% too narrow, by our tests."], "structure": {"cell": {"a": 8.098}, "sites": [["Ba", "8c", 0.25, 0.25, 0.25], ["Mg", "4a", 0, 0, 0], ["Mo", "4b", 0.5, 0.5, 0.5], ["O", "24e", 0.2618, 0, 0]], "relaxed_in": "r²SCAN", "starting_structure": "a calculated one from the Materials Cloud three-dimensional crystals database, as copied in the data set Massive Atomic Diversity", "slab": {"atoms": 50, "thickness_A": 20.2, "surface_cell": {"a": 5.73, "b": 5.73, "gamma": 90.0}}}, "values": {"mean_surface_energy_J_per_m2": 1.16, "ionisation_energy_eV": [6.6, 4.22], "electron_affinity_eV": [4.1, 1.72], "ionisation_energy_hse06_eV": [7.31, 4.89], "electron_affinity_hse06_eV": [3.85, 1.43], "filled_surface_states_above_valence_top_eV": 1.0, "mean_tensile_surface_stress_averaged_over_directions_N_per_m": 1.9, "outer_atoms_move_out_from_slab_middle_A": [{"Mg": -0.02, "Mo": -0.2, "O": -0.01}, {"O": 0.01}]}, "ground_state": {"method": "r²SCAN", "program": "dft", "energy_above_hull_meV_per_atom": 0, "magnetic_order": "none"}, "notes_on_the_results": {"notes": ["Another cut of this face gives 1.15 J/m²."]}, "run_times": {"this_property": ["The learned potential PET-OMat, first guess at the structure, which DFT may not use (10 atoms): 11 s on 4 vCPUs (AMD EPYC).", "The learned potential PET-OMat, screening and relaxations of candidate slabs, 3 runs (at most 128 atoms): from 57 s (1 face) to 6.5 min (7 faces) on 16 vCPUs (AMD EPYC), summing to 9.3 min.", "r²SCAN relaxation in a fixed cell, 8 runs (cell with vacuum): from 12 s (30 atoms, 9 k-points, 5 steps) to 60 s (100 atoms, 4 k-points, 7 steps) on 16 vCPUs (AMD EPYC), summing to 4.1 min.", "r²SCAN single point, 11 runs: from 9 s (10 atoms, 96 k-points) to 1.7 min (40 atoms, 12 k-points, cell with vacuum) on 4 vCPUs, summing to 6.1 min.", "r²SCAN single point, 6 runs (cell with vacuum): from 14 s (60 atoms, 6 k-points) to 54 s (100 atoms, 12 k-points) on 16 vCPUs (AMD EPYC), summing to 2.9 min.", "r²SCAN single point with band energies, 4 runs (cell with vacuum): from 30 s (50 atoms, 16 k-points, bands at 17 k-points) to 95 s (100 atoms, 12 k-points, bands at 18 k-points) on 16 vCPUs (AMD EPYC), summing to 4.2 min.", "r²SCAN single point with band energies (10 atoms, 4×4×4 k-mesh, bands at 1 k-point): 6 s on 4 vCPUs (AMD EPYC).", "HSE06 single point (10 atoms, 4×4×4 k-mesh): 5 s on 16 vCPUs (AMD EPYC 9R45).", "HSE06 single point, 4 runs (cell with vacuum): from 2.4 min (30 atoms, 9 k-points) to 18 min (60 atoms, 6 k-points) on 16 vCPUs (AMD EPYC), summing to 43 min.", "Together these used 17 vCPU-hours.", "These runs were for 4 cuts of its faces together."]}}